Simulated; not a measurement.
{"material": "amorphous Sb₄₀As₁₄Se₄₆", "family": "selector and phase-change alloys", "design": {"base": "Se", "second": "As", "second_percent": 14, "third": "Sb", "third_percent": 40, "fourth": null, "fourth_percent": 0}, "nominal_atomic_percent": {"As": 14.0, "Sb": 40.0, "Se": 46.0}, "method": "One cell of this glass, which learned potentials quenched from the melt and DFT then relaxed. One cell's values scatter about the glass's. The melts were cooled under a load, which was chosen to bring six trial glasses near their measured densities. So fast a quench leaves more disorder than a real glass has, and the composition may really crystallise or unmix. VASP then calculated the cells in r²SCAN+rVV10 at one k-point, without spin. A cell counts as relaxed if no force is over 0.15 eV/Å. A learned potential proposes how the ions follow a strain or a field, and directions in which it slides are pinned. That can leave one cell's modulus a fifth too high. The moduli are Voigt's averages, an upper bound. Neighbours are counted within 0.4 Å of the sum of their covalent radii but not across four-membered rings, and their means are over the atoms. The mean bond length averages each kind of bond's median. The formation energy is from the elements' crystals and molecules, whose runs had their own cutoff and k-meshes, with no correction. The electrons' responses are plain r²SCAN's. The spectrum is of independent electrons on a finer mesh, with the empty bands raised by HSE06's shift. Tauc's line is fitted where α is 100,000 to 400,000 per cm. The index is at 1550 nm, from that spectrum alone. The index leaves out the defects' absorption, below the Tauc gap or under 0.25 eV in r²SCAN. A nearly gapless cell's index can be a fifth from the others'.", "check_against_measurements": {"summary": "Against measurements on chalcogenide films and glasses, this method's mean error, and its root-mean-square error in a change, were: density 3% low and 4% (32 cases, and 1 with no value); Young's modulus 14% low and 20% (32 cases); index 7% high and 11% (18 cases); dielectric constant κ 4% high and 24% (8 cases, and 2 with no value); Tauc gap 22% low and 29% (27 cases). Over amorphous materials of all sorts, they were 1% high and 2% for 50 bond lengths, and 1% high and 13% for 53 coordination numbers. Between like materials the Tauc gap did no better than predicting no change. There were too few cases to judge dielectric constant κ. No formation energy or thermal conductivity was compared.", "properties": {"density": {"bar": "met", "least_change_taken_as_resolved": "10%"}, "Young's modulus": {"bar": "missed, with an error in a change of 20%, against a bar of 13% and 44% for predicting no change", "least_change_taken_as_resolved": "22%"}, "refractive index": {"bar": "missed, with an error in a change of 11%, against a bar of 3.5% and 22% for predicting no change", "least_change_taken_as_resolved": "13%"}, "mean bond length": {"bar": "missed, with an error in a change of 2.7% among films, against a bar of 2% and 22% for predicting no change", "least_change_taken_as_resolved": "4%"}, "mean coordination number": {"bar": "missed, with an error in a change of 13% (15% among films), against a bar of 10% and 69% for predicting no change", "least_change_taken_as_resolved": "17%"}}, "failed": {"Tauc gap, between like materials": "an error in a change of 29%, against a bar of 9% and 24% for predicting no change"}}, "atoms_in_the_cell": {"As": 14, "Sb": 40, "Se": 46}, "density_g_per_cm3": 5.256, "youngs_modulus_gpa": 21.745, "mean_coordination": 2.68, "mean_bond_length_angstrom": 2.653, "formation_energy_ev_per_atom": -0.111, "bulk_modulus_gpa": 17.203, "shear_modulus_gpa": 8.433, "failures": [], "structure_from_the_learned_potential": {"cubic_cell_side_angstrom": 14.274, "positions_angstrom": {"As": [[1.66, 14.021, 1.813], [8.526, 7.15, 13.085], [14.2, 5.665, 11.892], [11.375, 11.332, 4.619], [13.601, 6.635, 1.392], [7.954, 5.142, 0.126], [5.541, 12.019, 6.697], [3.114, 8.6, 1.245], [11.437, 6.442, 0.23], [10.561, 2.656, 5.318], [12.097, 4.732, 12.821], [1.007, 1.657, 3.235], [13.461, 0.58, 4.52], [2.634, 7.317, 13.464]], "Sb": [[6.202, 6.063, 8.843], [3.414, 8.967, 9.632], [5.973, 3.536, 5.412], [13.395, 12.505, 3.218], [4.227, 3.065, 11.109], [7.557, 8.708, 0.834], [14.135, 10.28, 9.494], [11.66, 12.98, 10.014], [4.347, 10.143, 5.09], [3.717, 12.827, 8.471], [9.905, 5.098, 2.007], [10.652, 9.702, 8.089], [6.565, 0.223, 6.499], [10.731, 14.178, 13.631], [14.245, 4.866, 3.398], [0.651, 13.742, 6.459], [1.424, 5.028, 14.092], [3.329, 13.164, 3.747], [3.847, 10.706, 13.861], [7.462, 0.696, 2.371], [0.937, 6.575, 7.228], [10.245, 6.377, 6.968], [10.05, 2.428, 8.057], [3.255, 6.999, 4.142], [0.091, 8.014, 13.15], [10.012, 11.139, 2.271], [10.255, 5.872, 11.097], [10.079, 9.963, 12.111], [5.984, 7.249, 12.174], [10.12, 13.719, 4.895], [7.576, 7.536, 4.967], [13.845, 2.584, 9.943], [8.674, 3.03, 12.597], [7.396, 13.704, 11.763], [7.055, 10.3, 8.228], [13.291, 9.018, 2.649], [2.719, 3.348, 7.74], [0.681, 13.324, 12.495], [5.643, 6.474, 0.702], [3.883, 0.5, 0.425]], "Se": [[11.33, 4.879, 5.083], [5.551, 0.399, 8.956], [9.479, 0.804, 11.039], [6.406, 9.515, 3.655], [9.372, 7.547, 2.981], [1.246, 10.101, 1.654], [7.765, 12.951, 4.003], [8.562, 12.73, 13.904], [12.179, 8.093, 6.614], [12.118, 11.838, 7.642], [3.631, 3.584, 13.561], [11.446, 4.879, 8.762], [6.489, 4.572, 11.016], [0.352, 4.02, 6.871], [3.146, 14.011, 12.225], [1.156, 11.67, 4.919], [2.572, 4.828, 2.907], [11.019, 13.583, 1.971], [0.737, 7.602, 4.848], [6.501, 1.616, 13.066], [8.211, 7.627, 9.263], [6.211, 9.923, 13.01], [12.394, 1.203, 8.192], [12.336, 11.266, 11.976], [11.57, 8.121, 10.92], [8.837, 10.152, 6.236], [4.991, 12.378, 1.201], [5.299, 8.667, 7.133], [9.227, 11.541, 10.161], [13.783, 2.84, 1.74], [8.993, 13.934, 7.388], [10.002, 2.195, 0.395], [5.077, 1.245, 3.167], [11.786, 9.982, 0.757], [2.937, 0.576, 5.804], [6.007, 5.642, 3.825], [1.904, 9.963, 7.763], [0.343, 12.849, 9.89], [2.833, 4.94, 9.857], [13.614, 1.297, 12.25], [4.723, 11.125, 10.253], [7.578, 4.366, 7.319], [1.498, 9.704, 11.442], [8.261, 2.661, 4.241], [3.455, 6.079, 6.621], [1.74, 1.391, 9.228]]}}, "structure_relaxed_by_dft": {"cubic_cell_side_angstrom": 14.451, "positions_angstrom": {"As": [[1.711, 14.191, 1.87], [8.729, 6.962, 13.555], [14.217, 5.871, 11.954], [11.468, 11.485, 4.56], [13.722, 6.648, 1.296], [8.098, 4.933, 0.345], [5.697, 12.135, 6.965], [3.472, 8.283, 0.925], [11.55, 6.357, 0.231], [10.479, 2.724, 5.503], [12.178, 4.791, 12.848], [1.0, 1.588, 3.362], [13.628, 0.408, 4.581], [2.506, 7.236, 13.389]], "Sb": [[6.193, 6.137, 9.05], [3.634, 9.465, 11.159], [6.159, 3.659, 5.535], [13.641, 12.53, 3.175], [4.333, 3.134, 11.144], [7.798, 8.492, 1.151], [0.2, 10.592, 9.63], [11.701, 13.11, 9.937], [4.534, 10.276, 5.362], [3.861, 12.882, 8.778], [10.193, 4.832, 1.984], [10.846, 9.785, 8.169], [6.667, 0.18, 6.602], [10.998, 14.335, 13.635], [14.355, 4.923, 3.342], [0.711, 13.604, 6.415], [1.285, 4.963, 13.972], [3.571, 13.482, 3.697], [4.169, 10.42, 13.875], [7.117, 0.331, 2.073], [0.971, 6.774, 7.287], [10.326, 6.4, 7.111], [10.031, 2.316, 8.177], [3.115, 7.106, 4.116], [0.068, 8.203, 13.508], [10.028, 11.276, 2.226], [10.323, 6.028, 11.213], [10.102, 10.226, 12.193], [6.278, 7.41, 12.529], [10.27, 13.941, 4.586], [7.581, 7.617, 5.08], [13.949, 2.782, 9.865], [8.899, 3.146, 12.922], [7.645, 14.036, 11.768], [7.199, 10.245, 8.409], [13.198, 9.0, 2.554], [2.694, 3.425, 7.726], [0.525, 13.728, 12.611], [5.543, 6.589, 0.746], [3.787, 0.782, 0.414]], "Se": [[11.481, 4.871, 5.341], [5.804, 0.526, 9.035], [9.858, 0.86, 11.208], [6.514, 9.644, 3.747], [9.452, 7.267, 3.062], [0.848, 9.968, 1.565], [7.822, 13.077, 3.989], [8.823, 12.895, 13.88], [12.225, 8.113, 6.629], [12.433, 11.791, 7.661], [3.685, 3.815, 13.537], [11.499, 4.97, 8.988], [6.579, 4.607, 11.153], [0.308, 4.227, 6.993], [3.017, 14.366, 12.459], [1.234, 11.651, 4.778], [2.474, 4.903, 2.864], [11.212, 13.599, 1.865], [0.629, 7.744, 4.91], [6.704, 1.688, 13.17], [8.219, 7.698, 9.516], [6.705, 9.978, 13.389], [12.467, 1.342, 8.168], [12.349, 11.526, 11.997], [11.617, 8.29, 11.144], [8.958, 10.306, 6.408], [5.404, 13.122, 0.939], [5.479, 8.623, 7.182], [9.306, 11.719, 10.125], [13.94, 2.782, 1.869], [9.218, 14.186, 7.271], [10.178, 2.048, 0.428], [5.061, 1.349, 3.348], [11.523, 9.812, 0.681], [2.94, 0.42, 5.864], [5.914, 5.798, 4.004], [2.349, 10.412, 8.254], [0.215, 13.221, 10.031], [2.924, 4.969, 9.86], [13.663, 1.531, 12.203], [5.089, 11.627, 10.724], [7.632, 4.551, 7.495], [1.379, 10.461, 12.024], [8.341, 2.794, 4.332], [3.436, 6.204, 6.558], [1.624, 1.487, 9.129]]}}, "run_times": ["melt and quench on a learned NEP in LAMMPS, and an anneal on PET-MAD-S 1.6, 6 runs (100 atoms): 969 to 1,056 s each on 4 vCPUs (AMD EPYC).", "r²SCAN+rVV10 relaxation in VASP, 6 runs (100 atoms): 610 to 2,009 s each on 16 vCPUs (AMD EPYC, Intel Xeon).", "r²SCAN response to a field in VASP, 3 runs (100 atoms): 1,134 to 2,168 s each on 16 vCPUs (Intel Xeon).", "r²SCAN+rVV10 force constants in VASP, 3 runs (100 atoms): 511 to 629 s each on 16 vCPUs (AMD EPYC, Intel Xeon).", "r²SCAN+rVV10 elastic constants in VASP, 6 runs (100 atoms): 760 to 1,451 s each on 16 vCPUs (AMD EPYC, Intel Xeon).", "HSE06 levels in VASP, 4 runs (100 atoms): 166 to 225 s each on 16 vCPUs (AMD EPYC, Intel Xeon).", "r²SCAN optical spectrum in VASP, 4 runs (100 atoms): 588 to 802 s each on 16 vCPUs (AMD EPYC).", "r²SCAN response to a field in VASP, with no result: 8,220 s on 16 vCPUs (AMD EPYC)."]}